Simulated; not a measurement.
{"material": "CaZr₀.₅Hf₀.₅O₃/PbSnO₃ on PbSnO₃(001)", "family": "junctions of perovskite oxides", "design": {"substrate": "PbSnO3", "face": "001", "first": "CaZr0.5Hf0.5O3", "second": "PbSnO3"}, "junction": "CaZr₀.₅Hf₀.₅O₃/PbSnO₃ on PbSnO₃(001)", "structure": "perovskite", "substrate": "PbSnO₃", "face": "(001)", "method": {"program": "dft", "version": "0.2.0 for most permittivities and relaxations of superlattices", "settings": "PAW at 520 eV. Each layer is relaxed in r²SCAN as a strained bulk crystal. Its band edges are those of a dielectric-dependent hybrid, which is PBE0 with its share of exact exchange set once to the inverse of the layer's electronic permittivity in r²SCAN. r²SCAN adds the shifts from a finer k-mesh and from spin–orbit coupling. The potentials at the atoms of an r²SCAN superlattice line up the two layers, whose middles are held while the interfaces relax, and the barriers are the mean of its two interfaces'."}, "check_against_measurements": {"summary": "The barrier for holes was compared with five measured junctions (Schafranek et al., 2011; Treske et al., 2015; Baniecki et al., 2017; Kim et al., 2019; Hoffmann et al., 2026), which are too few for a verdict. Two of the five are photoemission values that their authors think 0.3 and 0.4 eV too small, and two more junctions were left out since laboratories disagree. Its mean error was 0.58 eV in a value, more than the measured values' mean size of 0.34 eV, and 0.43 eV in a change between two junctions, which beats predicting no change (0.73 eV) only through one of the five. Two barriers calculated as 1.1 eV were measured as 0.16 and 0.30 eV, and one calculated as −0.54 eV as 0.15 eV. HSE06, which hadn't been chosen beforehand, did better on the same five, with 0.37 eV in a value and 0.16 eV in a change. The barrier for electrons did worse than predicting no change, with a mean error of 1.2 eV on six junctions, whose values were derived from valence offsets and gaps, or from tunnelling fits that their authors call underestimates (Kim et al., 2017 and 2019; Cho et al., 2021). Alloys and the gaps are unchecked.", "properties": {"barrier for holes": {"bar": "missed, with too few cases, an error in a change of 0.43 eV, against a bar of 0.35 and 0.73 for predicting no change, and an error in a value of 0.58 eV, against a bar of 0.17", "least_change_taken_as_resolved": "0.75 eV"}}, "failed": {"barrier for electrons": "an error in a change of 0.83 eV, against a bar of 0.13 and 0.27 for predicting no change"}}, "warnings": "An alloy is one small ordered cell, the interfaces are undoped, and the atoms don't vibrate. Whether a layer could be grown, or would relax its strain, separate or take another structure, is untested. Each bulk layer keeps a centre of inversion, so a ferroelectric is calculated unpolarised. The superlattice's free planes can polarise. In five junctions with a titanate, barring their moves in the plane changed the r²SCAN line-up by up to 0.05 eV. Relaxed in the DFT code's r²SCAN, eleven alloys' lattice constants lay from 0.1% below to 0.8% above the interpolated ones, so an alloy's strains can be out by that much. Two B cations in equal amounts are in rock-salt order, whose gap may be far from a random alloy's. The layers share an AO plane at one interface and a BO₂ plane at the other, and the barriers are the mean of the two. Those planes leave no charge even where the cations' valences differ, so any electron gas is left out.", "definitions": "The barrier for electrons is the second layer's conduction edge less the first's, and that for holes is the first's valence edge less the second's. Of the four methods, the last is the result, and the only one that the check against measurements speaks of. The substrate only sets the lattice in the plane. Strain is positive under tension, against a lattice that in an alloy is interpolated linearly between calculated ones.", "barriers_from_the_first_layer_into_the_second_eV": {"r²SCAN": {"electrons": -1.86, "holes": -0.527}, "HSE06": {"electrons": -2.08, "holes": -0.702}, "dielectric-dependent hybrid": {"electrons": -2.283, "holes": -1.012}, "that hybrid with spin–orbit coupling": {"electrons": -2.298, "holes": -0.985}}, "calculated_alignment": "straddling (type I)", "layers": [{"material": "CaZr₀.₅Hf₀.₅O₃", "is_an_ordered_model_of_an_alloy": true, "strains_along_the_cell_vectors_in_the_plane_percent": [1.82, 1.82], "principal_strains_in_the_plane_percent": [1.82, 1.82], "strain_along_the_growth_percent": -1.03, "mean_bonds_A": {"Zr–O": 2.113, "Hf–O": 2.097}, "mean_B_O_B_angles_degrees": {"in the plane": 148.5, "across the plane": 143.7}, "electronic_permittivity_r2scan": 4.17, "share_of_exact_exchange": 0.24, "orbitals_of_the_edges_r2scan": {"valence": {"O 2p": 0.988}, "conduction": {"O 2p": 0.03, "Zr 4d": 0.585, "Hf 5d": 0.384}}, "gap_eV": {"r²SCAN": 4.578, "HSE06": 5.66, "dielectric-dependent hybrid": 6.316, "that hybrid with spin–orbit coupling": 6.286}, "structure_before_relaxing_A": {"symbols": ["O", "O", "O", "O", "O", "O", "O", "O", "O", "O", "O", "O", "Zr", "Hf", "Hf", "Zr", "Ca", "Ca", "Ca", "Ca"], "cell": [[5.759, 0.0, 0.0], [0.0, 5.759, 0.0], [0.0, 0.0, 7.912853]], "positions": [[1.295775, 1.583725, -0.197816], [4.175275, 1.295775, 0.197816], [1.583725, 4.463225, -0.197816], [4.463225, 4.175275, 0.197816], [0.287957, 0.0, 1.978213], [2.591543, 2.8795, 1.978213], [1.295775, 1.583725, 4.154243], [4.175275, 1.295775, 3.75861], [1.583725, 4.463225, 4.154243], [4.463225, 4.175275, 3.75861], [-0.287957, 0.0, 5.93464], [3.167457, 2.8795, 5.93464], [0.0, 0.0, 0.0], [2.8795, 2.8795, 0.0], [0.0, 0.0, 3.956426], [2.8795, 2.8795, 3.956426], [2.8795, 0.0, 1.978213], [0.0, 2.8795, 1.978213], [2.8795, 0.0, 5.93464], [0.0, 2.8795, 5.93464]]}, "structure_after_relaxing_A": {"symbols": ["O", "O", "O", "O", "O", "O", "O", "O", "O", "O", "O", "O", "Zr", "Hf", "Hf", "Zr", "Ca", "Ca", "Ca", "Ca"], "cell": [[5.759, 0.0, 0.0], [0.0, 5.759, 0.0], [-0.003261, 0.0, 7.916579]], "positions": [[1.176925, 1.7121, 7.484643], [4.044239, 1.176914, 0.433165], [1.711499, 4.582086, 7.483414], [4.578814, 4.0469, 0.431936], [0.607918, 0.225638, 1.986585], [2.269951, 3.105138, 1.971704], [1.163109, 1.702586, 4.391454], [4.058055, 1.1674, 3.526354], [1.697683, 4.5916, 4.390225], [4.59263, 4.056414, 3.525124], [5.14782, -0.225638, 5.929994], [3.485787, 2.653862, 5.944874], [0.0, 0.0, -0.0], [2.8795, 2.8795, 0.0], [-0.001631, 0.0, 3.958289], [2.877869, 2.8795, 3.958289], [2.93818, -0.255383, 1.977629], [-0.060311, 2.624117, 1.980661], [2.817558, 0.255383, 5.93895], [0.05705, 3.134883, 5.935918]]}}, {"material": "PbSnO₃", "is_an_ordered_model_of_an_alloy": false, "strains_along_the_cell_vectors_in_the_plane_percent": [0.0, 0.0], "principal_strains_in_the_plane_percent": [0.0, 0.0], "strain_along_the_growth_percent": -0.24, "mean_bonds_A": {"Sn–O": 2.066}, "mean_B_O_B_angles_degrees": {"in the plane": 160.4, "across the plane": 159.3}, "electronic_permittivity_r2scan": 5.58, "share_of_exact_exchange": 0.179, "orbitals_of_the_edges_r2scan": {"valence": {"O 2p": 0.794, "Pb 6s": 0.194, "Pb 6p": 0.005}, "conduction": {"O 2s": 0.125, "O 2p": 0.263, "Sn 5s": 0.56, "Pb 6s": 0.045, "Pb 6p": 0.006}}, "gap_eV": {"r²SCAN": 2.191, "HSE06": 2.878, "dielectric-dependent hybrid": 3.022, "that hybrid with spin–orbit coupling": 3.003}, "structure_before_relaxing_A": {"symbols": ["O", "O", "O", "O", "O", "O", "O", "O", "O", "O", "O", "O", "Sn", "Sn", "Sn", "Sn", "Pb", "Pb", "Pb", "Pb"], "cell": [[5.759, 0.0, 0.0], [0.0, 5.759, 0.0], [0.0, 0.0, 8.144]], "positions": [[1.295775, 1.583725, -0.203611], [4.175275, 1.295775, 0.203611], [1.583725, 4.463225, -0.203611], [4.463225, 4.175275, 0.203611], [0.287934, 0.0, 2.036], [2.591566, 2.8795, 2.036], [1.295775, 1.583725, 4.275611], [4.175275, 1.295775, 3.868389], [1.583725, 4.463225, 4.275611], [4.463225, 4.175275, 3.868389], [-0.287934, 0.0, 6.108], [3.167434, 2.8795, 6.108], [0.0, 0.0, 0.0], [2.8795, 2.8795, 0.0], [0.0, 0.0, 4.072], [2.8795, 2.8795, 4.072], [2.8795, 0.0, 2.036], [0.0, 2.8795, 2.036], [2.8795, 0.0, 6.108], [0.0, 2.8795, 6.108]]}, "structure_after_relaxing_A": {"symbols": ["O", "O", "O", "O", "O", "O", "O", "O", "O", "O", "O", "O", "Sn", "Sn", "Sn", "Sn", "Pb", "Pb", "Pb", "Pb"], "cell": [[5.759, 0.0, 0.0], [0.0, 5.759, 0.0], [0.0, 0.0, 8.124748]], "positions": [[1.300225, 1.57681, 7.831419], [4.179725, 1.30269, 0.293329], [1.579275, 4.45631, 7.831419], [4.458775, 4.18219, 0.293329], [0.369822, 0.029134, 2.031187], [2.509678, 2.908634, 2.031187], [1.300225, 1.57681, 4.355703], [4.179725, 1.30269, 3.769045], [1.579275, 4.45631, 4.355703], [4.458775, 4.18219, 3.769045], [5.389178, -0.029134, 6.093561], [3.249322, 2.850366, 6.093561], [0.0, -0.0, 0.0], [2.8795, 2.8795, 0.0], [0.0, -0.0, 4.062374], [2.8795, 2.8795, 4.062374], [2.92934, -0.06949, 2.031187], [-0.04984, 2.81001, 2.031187], [2.82966, 0.06949, 6.093561], [0.04984, 2.94899, 6.093561]]}}], "superlattice": {"thicknesses_A": {"CaZr₀.₅Hf₀.₅O₃": 21.8, "PbSnO₃": 26.4}, "atoms_held": [1, 3, 6, 8, 11, 14, 17, 20, 23, 26, 29, 31, 34, 36, 39, 42, 45, 48, 51, 53, 56, 59, 63, 66, 70, 73, 76, 79, 82, 85, 89, 92, 95, 98, 102, 105, 108, 111, 115, 118], "structure_before_relaxing_A": {"symbols": ["O", "O", "O", "O", "O", "O", "O", "O", "O", "O", "O", "O", "O", "O", "O", "O", "O", "O", "O", "O", "O", "O", "O", "O", "O", "O", "O", "O", "O", "O", "O", "O", "O", "Zr", "Zr", "Zr", "Hf", "Hf", "Hf", "Hf", "Hf", "Zr", "Zr", "Zr", "Ca", "Ca", "Ca", "Ca", "Ca", "Ca", "Ca", "Ca", "Ca", "Ca", "Ca", "O", "O", "O", "O", "O", "O", "O", "O", "O", "O", "O", "O", "O", "O", "O", "O", "O", "O", "O", "O", "O", "O", "O", "O", "O", "O", "O", "O", "O", "O", "O", "O", "O", "O", "O", "O", "O", "O", "O", "Sn", "Sn", "Sn", "Sn", "Sn", "Sn", "Sn", "Sn", "Sn", "Sn", "Sn", "Sn", "Sn", "Pb", "Pb", "Pb", "Pb", "Pb", "Pb", "Pb", "Pb", "Pb", "Pb", "Pb", "Pb", "Pb"], "cell": [[5.759, 0.0, 0.0], [0.0, 5.759, 0.0], [-0.008968, 0.0, 48.176023]], "positions": [[1.171219, 1.7121, 47.744087], [1.176925, 1.7121, 7.484643], [1.173664, 1.7121, 15.401222], [4.040978, 1.176914, 8.349744], [4.037717, 1.176914, 16.266323], [1.705793, 4.582086, 47.742858], [1.711499, 4.582086, 7.483414], [1.708238, 4.582086, 15.399993], [4.575553, 4.0469, 8.348515], [4.572292, 4.0469, 16.265094], [0.607918, 0.225638, 1.986585], [0.604657, 0.225638, 9.903164], [0.601396, 0.225638, 17.819743], [2.269951, 3.105138, 1.971704], [2.26669, 3.105138, 9.888283], [2.263429, 3.105138, 17.804862], [1.163109, 1.702586, 4.391454], [1.159848, 1.702586, 12.308033], [1.156587, 1.702586, 20.224612], [4.058055, 1.1674, 3.526354], [4.054794, 1.1674, 11.442933], [4.051533, 1.1674, 19.359512], [1.697683, 4.5916, 4.390225], [1.694422, 4.5916, 12.306804], [1.691161, 4.5916, 20.223383], [4.59263, 4.056414, 3.525124], [4.589369, 4.056414, 11.441703], [4.586108, 4.056414, 19.358282], [5.14782, 5.533362, 5.929994], [5.144559, 5.533362, 13.846573], [3.485787, 2.653862, 5.944874], [3.482526, 2.653862, 13.861453], [3.479265, 2.653862, 21.778032], [0.0, 0.0, 0.0], [5.755739, 0.0, 7.916579], [5.752478, 0.0, 15.833158], [2.876239, 2.8795, 7.916579], [2.872978, 2.8795, 15.833158], [5.757369, 0.0, 3.958289], [5.754108, 0.0, 11.874868], [5.750847, 0.0, 19.791447], [2.877869, 2.8795, 3.958289], [2.874608, 2.8795, 11.874868], [2.871347, 2.8795, 19.791447], [2.93818, 5.503617, 1.977629], [2.934919, 5.503617, 9.894208], [2.931658, 5.503617, 17.810787], [5.698689, 2.624117, 1.980661], [5.695428, 2.624117, 9.89724], [5.692167, 2.624117, 17.813819], [2.817558, 0.255383, 5.93895], [2.814297, 0.255383, 13.855529], [0.05705, 3.134883, 5.935918], [0.053789, 3.134883, 13.852497], [0.050528, 3.134883, 21.769076], [1.291257, 1.57681, 23.50845], [1.291257, 1.57681, 31.633198], [1.291257, 1.57681, 39.757946], [4.170757, 1.30269, 24.095108], [4.170757, 1.30269, 32.219856], [4.170757, 1.30269, 40.344604], [4.179725, 1.30269, 0.293329], [1.570307, 4.45631, 23.50845], [1.570307, 4.45631, 31.633198], [1.570307, 4.45631, 39.757946], [4.449807, 4.18219, 24.095108], [4.449807, 4.18219, 32.219856], [4.449807, 4.18219, 40.344604], [4.458775, 4.18219, 0.293329], [0.360854, 0.029134, 25.832966], [0.360854, 0.029134, 33.957714], [0.360854, 0.029134, 42.082462], [2.50071, 2.908634, 25.832966], [2.50071, 2.908634, 33.957714], [2.50071, 2.908634, 42.082462], [1.291257, 1.57681, 28.157482], [1.291257, 1.57681, 36.28223], [1.291257, 1.57681, 44.406978], [4.170757, 1.30269, 27.570824], [4.170757, 1.30269, 35.695572], [4.170757, 1.30269, 43.82032], [1.570307, 4.45631, 28.157482], [1.570307, 4.45631, 36.28223], [1.570307, 4.45631, 44.406978], [4.449807, 4.18219, 27.570824], [4.449807, 4.18219, 35.695572], [4.449807, 4.18219, 43.82032], [5.38021, 5.729866, 21.770592], [5.38021, 5.729866, 29.89534], [5.38021, 5.729866, 38.020088], [5.38021, 5.729866, 46.144836], [3.240354, 2.850366, 29.89534], [3.240354, 2.850366, 38.020088], [3.240354, 2.850366, 46.144836], [5.750032, 0.0, 23.801779], [5.750032, 0.0, 31.926527], [5.750032, 0.0, 40.051275], [2.870532, 2.8795, 23.801779], [2.870532, 2.8795, 31.926527], [2.870532, 2.8795, 40.051275], [2.8795, 2.8795, 0.0], [5.750032, 0.0, 27.864153], [5.750032, 0.0, 35.988901], [5.750032, 0.0, 44.113649], [2.870532, 2.8795, 27.864153], [2.870532, 2.8795, 35.988901], [2.870532, 2.8795, 44.113649], [2.920372, 5.68951, 25.832966], [2.920372, 5.68951, 33.957714], [2.920372, 5.68951, 42.082462], [5.700192, 2.81001, 25.832966], [5.700192, 2.81001, 33.957714], [5.700192, 2.81001, 42.082462], [2.820692, 0.06949, 21.770592], [2.820692, 0.06949, 29.89534], [2.820692, 0.06949, 38.020088], [2.820692, 0.06949, 46.144836], [0.040872, 2.94899, 29.89534], [0.040872, 2.94899, 38.020088], [0.040872, 2.94899, 46.144836]]}, "structure_after_relaxing_A": {"symbols": ["O", "O", "O", "O", "O", "O", "O", "O", "O", "O", "O", "O", "O", "O", "O", "O", "O", "O", "O", "O", "O", "O", "O", "O", "O", "O", "O", "O", "O", "O", "O", "O", "O", "Zr", "Zr", "Zr", "Hf", "Hf", "Hf", "Hf", "Hf", "Zr", "Zr", "Zr", "Ca", "Ca", "Ca", "Ca", "Ca", "Ca", "Ca", "Ca", "Ca", "Ca", "Ca", "O", "O", "O", "O", "O", "O", "O", "O", "O", "O", "O", "O", "O", "O", "O", "O", "O", "O", "O", "O", "O", "O", "O", "O", "O", "O", "O", "O", "O", "O", "O", "O", "O", "O", "O", "O", "O", "O", "O", "Sn", "Sn", "Sn", "Sn", "Sn", "Sn", "Sn", "Sn", "Sn", "Sn", "Sn", "Sn", "Sn", "Pb", "Pb", "Pb", "Pb", "Pb", "Pb", "Pb", "Pb", "Pb", "Pb", "Pb", "Pb", "Pb"], "cell": [[5.759, 0.0, 0.0], [0.0, 5.759, 0.0], [-0.008968, 0.0, 48.176023]], "positions": [[1.185204, 1.725435, 47.899501], [1.176925, 1.7121, 7.484643], [1.17453, 1.710399, 15.388979], [4.040978, 1.176914, 8.349744], [4.026893, 1.169436, 16.260002], [1.709388, 4.592955, 47.91536], [1.711499, 4.582086, 7.483414], [1.705837, 4.582437, 15.409771], [4.575553, 4.0469, 8.348515], [4.570709, 4.048329, 16.273409], [0.568292, 0.216773, 1.995022], [0.604657, 0.225638, 9.903164], [0.593472, 0.248068, 17.817459], [2.298505, 3.089777, 1.983346], [2.26669, 3.105138, 9.888283], [2.268999, 3.091853, 17.801216], [1.159291, 1.694313, 4.389864], [1.159848, 1.702586, 12.308033], [1.066206, 1.793216, 20.171781], [4.037012, 1.139944, 3.536573], [4.054794, 1.1674, 11.442933], [4.048126, 1.206155, 19.347878], [1.696816, 4.584222, 4.383442], [1.694422, 4.5916, 12.306804], [1.659356, 4.598338, 20.090891], [4.61274, 4.028082, 3.541225], [4.589369, 4.056414, 11.441703], [4.532557, 4.116485, 19.384207], [5.141316, 5.527701, 5.935207], [5.144559, 5.533362, 13.846573], [3.488837, 2.647363, 5.947475], [3.482526, 2.653862, 13.861453], [3.391866, 2.905314, 21.816522], [-0.003838, -0.018768, 0.021766], [5.755739, 0.0, 7.916579], [5.745995, 0.010834, 15.830416], [2.876239, 2.8795, 7.916579], [2.873115, 2.876242, 15.82999], [5.743117, -0.006039, 3.969502], [5.754108, 0.0, 11.874868], [5.73769, 0.023239, 19.770087], [2.885378, 2.874439, 3.966627], [2.874608, 2.8795, 11.874868], [2.835919, 2.849278, 19.78573], [2.90337, 5.509894, 1.954294], [2.934919, 5.503617, 9.894208], [2.916823, 5.483638, 17.810654], [5.711494, 2.621006, 1.967406], [5.695428, 2.624117, 9.89724], [5.689128, 2.659766, 17.851292], [2.812709, 0.253488, 5.933805], [2.814297, 0.255383, 13.855529], [0.0577, 3.131732, 5.930861], [0.053789, 3.134883, 13.852497], [0.022721, 3.134873, 21.852983], [1.197107, 1.668905, 23.435212], [1.291257, 1.57681, 31.633198], [1.302943, 1.571996, 39.752361], [4.126149, 1.26302, 24.126046], [4.170757, 1.30269, 32.219856], [4.187865, 1.323877, 40.345059], [4.093428, 1.255937, 0.412528], [1.566356, 4.452871, 23.45335], [1.570307, 4.45631, 31.633198], [1.561268, 4.451679, 39.749709], [4.497596, 4.140408, 24.116978], [4.449807, 4.18219, 32.219856], [4.437955, 4.202439, 40.344165], [4.517948, 4.113447, 0.416345], [0.378089, 0.020457, 25.830731], [0.360854, 0.029134, 33.957714], [0.36809, 0.03512, 42.075832], [2.491532, 2.903212, 25.828273], [2.50071, 2.908634, 33.957714], [2.502153, 2.925862, 42.079048], [1.309819, 1.558209, 28.174888], [1.291257, 1.57681, 36.28223], [1.310159, 1.58416, 44.403114], [4.173265, 1.301443, 27.573244], [4.170757, 1.30269, 35.695572], [4.203768, 1.34784, 43.789955], [1.558717, 4.440215, 28.162909], [1.570307, 4.45631, 36.28223], [1.582287, 4.472444, 44.405629], [4.435274, 4.197555, 27.566944], [4.449807, 4.18219, 35.695572], [4.432483, 4.217936, 43.795464], [5.359198, 5.564512, 21.809617], [5.382779, 5.735634, 29.895872], [5.38021, 5.729866, 38.020088], [5.422304, 5.806667, 46.122468], [3.241715, 2.844615, 29.895169], [3.240354, 2.850366, 38.020088], [3.259047, 2.885526, 46.153932], [5.746608, 0.025488, 23.808444], [5.750032, 0.0, 31.926527], [5.753245, 0.006116, 40.047594], [2.872342, 2.870872, 23.798282], [2.870532, 2.8795, 31.926527], [2.869942, 2.885711, 40.050684], [2.872383, 2.878211, 0.024762], [5.756251, 0.001511, 27.865565], [5.750032, 0.0, 35.988901], [5.751636, 0.007504, 44.098307], [2.870191, 2.875709, 27.863454], [2.870532, 2.8795, 35.988901], [2.881721, 2.892018, 44.110792], [2.941482, 5.679477, 25.867349], [2.920372, 5.68951, 33.957714], [2.929638, 5.697716, 42.075504], [5.702687, 2.834098, 25.82168], [5.700192, 2.81001, 33.957714], [5.694548, 2.820799, 42.069321], [2.812198, 0.044466, 21.824413], [2.823636, 0.070718, 29.895647], [2.820692, 0.06949, 38.020088], [2.809564, 0.043338, 46.119042], [0.046095, 2.941572, 29.898451], [0.040872, 2.94899, 38.020088], [0.046435, 2.88092, 46.112083]]}}, "run_times": ["r²SCAN relaxation of a strained layer in the DFT code, 4 runs (20 atoms): 34 to 63 s each on 16 vCPUs (AMD EPYC).", "r²SCAN bands and permittivity of a strained layer in the DFT code, 2 runs (20 atoms): 72 to 135 s each on 16 vCPUs (AMD EPYC).", "r²SCAN, HSE06, dielectric-dependent hybrid and spin–orbit levels of a strained layer in the DFT code, 2 runs (20 atoms): 162 to 356 s each on 16 vCPUs (AMD EPYC, Intel Xeon).", "r²SCAN relaxation of the superlattice (120 atoms): 219 s on 16 vCPUs (AMD EPYC)."]}